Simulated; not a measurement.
{"formula": "K2Tl3GaBr6", "space_group": "C2/m", "property": "refractive index and optical absorption", "method": {"name": "r²SCAN+rVV10 by independent particles, moved to HSE06's gap, without excitons, local fields, phonons or spin–orbit coupling", "program": "dft", "known_error": "In our tests on 54 crystals with direct gaps over 1.2 eV, it missed the refractive index measured below the gap by 3% on average, while Abbe numbers were about a quarter too high, and absorption near the edge was often only half the measured."}, "notes": ["If p, d or f levels of Tl form a band edge, spin–orbit coupling mixes them, which can shrink the spread between polarisations.", "The onsets share the error of HSE06's gap. In our tests on 150 semiconductors to which it gave 1 to 4 eV, HSE06 missed the measured gap by 0.3 eV on average, and was up to about 1 eV too narrow in ionic ones.", "In our tests on five halides of Tl or Pb, HSE06's gap with the coupling was 0.4 to 1.0 eV narrower than the measured one.", "Coordinates of k are in the reciprocal axes of the conventional cell.", "The remaining notes are on the crystal's structure and ground state.", "Without spin–orbit coupling, the gap in r²SCAN+rVV10 of a halide of Tl or Pb is typically about 10% too narrow.", "With spin–orbit coupling a gap in r²SCAN+rVV10 is usually too narrow, so it needn't be nearer the real one than the gap without."], "caution": "Some of these results are doubtful; see the notes after them.", "values": {"refractive_index_at_long_wavelengths": 2.03, "electronic_permittivity": 4.13, "refractive_index_at_589_nm": 2.13, "refractive_index_at_589_nm_by_polarisation": {"at 48° from c": 2.12, "along b": 2.13, "at 34° from a": 2.14}, "birefringence_at_long_wavelengths": 0.017, "birefringence_at_589_nm": 0.018, "abbe_number": 13, "onset_of_direct_absorption_at_1_per_μm_eV": 3.12, "onset_above_band_gap_eV": 0.03, "onset_of_direct_absorption_at_10_per_μm_eV": 3.93, "direct_absorption_at_589_nm_per_μm": 0, "efficiency_of_an_ideal_solar_cell_0.5_μm_thick_by_direct_absorption_percent": 3.2}, "structure": {"cell": {"a": 20.15, "b": 4.589, "c": 9.261, "beta": 104.12}, "sites": [["K", "4i", 0.3352, 0, 0.1676], ["Tl", "2a", 0, 0, 0], ["Tl", "4i", 0.3318, 0, 0.663], ["Ga", "2c", 0, 0, 0.5], ["Br", "4i", 0.16, 0, 0.5861], ["Br", "4i", 0.1686, 0, 0.0808], ["Br", "4i", 0.4996, 0, 0.7377]], "relaxed_in": "r²SCAN+rVV10", "starting_structure": "a calculated one from the Alexandria database"}, "ground_state": {"method": "r²SCAN+rVV10", "program": "dft", "energy_above_hull_meV_per_atom": 63, "magnetic_order": "none"}, "notes_on_the_results": {"notes": ["Every transition is moved up by 0.46 eV, which makes the least direct gap 3.12 eV, as in HSE06. The band gap in HSE06 is 3.09 eV, and without phonons nothing is absorbed between the two.", "The transition across r²SCAN+rVV10's least direct gap, at the zone-boundary point k = (0.5, 0.5, 0), is allowed: its Kane energy 2|p|²/m is 1.52 eV, as a mean over polarisations.", "Some polarisation reaches 1 per μm at 3.12 eV, and at 3.38 eV all of them do, a spread of 0.26 eV. The first polarisation lies along b and the last nearly perpendicular to the bc plane, 90° apart.", "Up to 10 eV, the mean ε₂, smoothed by 0.1 eV, has peaks of 7.2 at 5.8 eV, 6.3 at 6.6 eV and 2.9 at 9.1 eV.", "Sunlight (AM1.5G) offers 1.4 mA/cm² above the band gap of 3.09 eV, of which a film 500 nm thick on a mirror, with no reflection at its front, absorbs 1.2. With only the radiative loss of a perfect absorber with that gap, a film's efficiency would be 3.2%.", "Spin–orbit coupling, which is left out, narrows the least direct gap by 0.15 eV, and may move the onsets by as much."]}, "run_times": {"this_property": ["HSE06 single point with band energies (12 atoms, 30 k-points, bands at 5 k-points): 39 s on 16 vCPUs (Intel Xeon).", "r²SCAN+rVV10 single point with independent-particle optics (12 atoms, 36 k-points, 127 bands, k·p interpolation between the k-points): 71 s on 4 vCPUs (Intel Xeon).", "r²SCAN+rVV10 single point with independent-particle optics (12 atoms, 36 k-points, 1 k-point for the optics, 29 empty bands): 54 s on 4 vCPUs (Intel Xeon).", "Together these used 19 vCPU-minutes."]}}